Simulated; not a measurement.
{"formula": "Zr2Rh", "space_group": "Pnma", "property": "optical response and colour of a metal", "method": {"name": "r²SCAN", "program": "dft", "known_error": "In our tests on 21 metals, its reflectance near 633 nm missed the measured one by 4 percentage points in the median, but by 19 to 28 in copper, TiN and AuAl₂, and in an earlier test by 38 in VN."}, "notes": ["The spectrum is that of independent particles, without local fields or spin–orbit coupling. The free electrons' damping isn't calculated, but taken as 0.1 eV. The transitions between bands are smeared by 0.1 eV, and their lifetimes, which would smooth peaks and dips, are left out.", "A reflectance is a flat surface's at normal incidence, and the colour is that of its mirror reflection in daylight. They and ε are means over polarisations. The film is free-standing and has that mean ε, and the sunlight is AM1.5G. The sphere is far smaller than the wavelength, and a value for a range is a mean over photon energy. The dip is the lowest clear local minimum from 390 to 750 nm, and its place is only rough.", "The lowest plasmon is taken as the first energy at which ε₁ rises through zero with an ε₂ under 2, or under 5 if that zero is sharp. The strongest peak of energy loss can lie far higher. Over 8 eV ε₁ often grazes zero, so the plasmon can be many eV wide, and another zero could have counted. Its energy hasn't been tested against measurement."], "structure": {"cell": {"a": 6.538, "b": 4.568, "c": 8.145}, "sites": [["Zr", "4c", 0.0087, 0.25, 0.1752], ["Zr", "4c", 0.1524, 0.25, 0.588], ["Rh", "4c", 0.2461, 0.25, 0.9162]], "relaxed_in": "r²SCAN", "starting_structure": "a calculated one from the Alexandria database"}, "values": {"unscreened_plasma_energy_of_free_electrons_eV": 3.17, "least_unscreened_plasma_energy_over_polarisations_eV": 2.49, "polarisation_of_plasmon_and_onset": "along a", "lowest_plasmon_eV": 14.3, "interband_onset_eV": null, "reflectance_percent": {"450 nm": 46, "550 nm": 49, "633 nm": 51, "650 nm": 51}, "permittivity_at_633_nm": {"ε1": 2.8, "ε2": 20}, "dip_in_reflectance": {"wavelength_nm": 450, "reflectance_percent": 46}, "interband_ε2": {"0.5 eV": 55, "0.75 eV": 40, "1 eV": 36, "1.25 eV": 33, "1.5 eV": 27, "2 eV": 19, "3 eV": 16, "5 eV": 11}, "colour_CIELAB": {"L*": 75, "a*": 1, "b*": 3, "C*": 3}, "sunlight_absorbed_by_an_opaque_piece_percent": 45, "daylight_through_a_10_nm_film_percent": 25, "width_of_hyperbolic_range_eV": 0.0, "absorption_of_a_small_sphere_in_water_um2_per_um3": {"400 to 700 nm": 13, "700 to 1350 nm": 4.9}, "mean_interband_ε2_from_800_to_2500_nm": 37}, "ground_state": {"method": "r²SCAN", "program": "dft", "energy_above_hull_meV_per_atom": 0, "magnetic_order": "none"}, "notes_on_the_results": {"notes": ["The free electrons' plasma energy is 3.17 eV (3.7 along a, 3.2 along b and 2.5 along c). The plasmon is given for light polarised along a, where the crystal conducts best. That polarisation's ε₁ first rises through zero at 0.76 eV, but with an ε₂ of 47 that is too damped to count as a plasmon. The lowest zero that is sharp, or has little loss, is the plasmon at 14.30 eV.", "For light polarised along a, the ε₂ of the transitions between bands is already over 1 at 0.3 eV, the lowest energy that is looked at, so no onset is given. A clear window, in which it stays under 1 just above the plasmon, is looked for only where the plasmon lies under 5 eV.", "At 633 nm, depending on the polarisation, it reflects 52% along a, 47% along b and 54% along c, a contrast of 7 points.", "The absorption of a small sphere of it in water has no strong, clear peak between 0.5 and 5 eV, but rises to 48 μm² per μm³ by 5 eV. The sphere's plasmon needs ε₁ near −3.5 and a small ε₂.", "From 0.95 eV to 1.65 eV, ε₁ is negative for one polarisation and positive for another, and that is the widest of several such stretches. But to count as hyperbolic it has to be larger in size than ε₂ in both, and no such range is 0.05 eV wide. Within that stretch it comes nearest at 1.32 eV, where ε is −3.0 + 31i along a, −0.28 + 30i along b and 9.6 + 34i along c."]}, "run_times": {"this_property": ["r²SCAN single point with independent-particle optics (12 atoms, 240 k-points, 120-point k-mesh for the optics, 214 bands, k·p interpolation between the k-points): 2.3 min on 4 vCPUs (Intel Xeon)."]}}